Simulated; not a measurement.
{"formula": "C15H11AgCl3N5O3", "space_group": "P-1", "property": "Bader charges", "method": {"name": "r²SCAN+rVV10, with Bader's analysis of the density", "program": "our DFT code", "known_error": "In our tests on over 100 crystals, our DFT code's and VASP's mean charges of an element differed by 0.01 e in the median, and by about 0.3 e at most, in perchlorates, where our DFT code's match a calculation with all the electrons."}, "notes": ["Sites are numbered by element in the order of the structure's list, and are given only where an element's atoms differ by 0.05 e or more.", "A Bader charge is not an oxidation state: in a salt it's usually smaller, and in an alloy it also counts how the atoms share the space.", "Our own script averages the atoms' charges, and gives any maximum of the density on a bond between two like atoms of a non-metal or metalloid to those atoms.", "The remaining notes are on the crystal's structure and ground state.", "r²SCAN+rVV10 puts Cu's and Ag's filled d levels too high, so such a compound's gap is typically 0.6 to 1.1 eV too narrow, and can close."], "values": {"mean_charges_e": {"Ag": 0.66, "C": 0.16, "O": -0.58, "N": -0.4, "H": 0.12, "Cl": -0.19}, "charges_of_unlike_sites_e": {"C1": 0.52, "C2": 0.36, "C3": -0.01, "C4": 0.57, "C5": 0.0, "C6": 0.55, "C7": -0.02, "C8": -0.03, "C9": -0.01, "C10": 0.54, "C11": -0.02, "C12": -0.03, "C13": -0.02, "C14": 0.0, "C15": -0.01, "N1": 0.87, "N2": -0.73, "N3": -0.73, "N4": -0.73, "N5": -0.69, "H1": 0.21, "H2": 0.16, "H3": 0.11, "H4": 0.14, "H5": 0.08, "H6": 0.13, "H7": 0.1, "H8": 0.12, "H9": 0.09, "H10": 0.07, "H11": 0.08}, "mean_basin_volumes_Å3": {"Ag": 21.5, "C": 9.9, "O": 15.2, "N": 11.0, "H": 5.6, "Cl": 29.0}}, "structure": {"cell": {"a": 8.099, "b": 9.499, "c": 12.378, "alpha": 79.38, "beta": 83.81, "gamma": 64.53}, "sites": [["Ag", "2i", 0.0816, 0.2972, 0.4549], ["C", "2i", 0.1177, 0.7642, 0.3223], ["C", "2i", 0.1592, 0.2279, 0.0136], ["C", "2i", 0.2173, 0.739, 0.2236], ["C", "2i", 0.2242, 0.4836, 0.2621], ["C", "2i", 0.2783, 0.5916, 0.1925], ["C", "2i", 0.3495, 0.9404, 0.4392], ["C", "2i", 0.3623, 0.6525, 0.996], ["C", "2i", 0.3692, 0.1743, 0.6578], ["C", "2i", 0.3916, 0.5457, 0.0938], ["C", "2i", 0.3843, 0.0207, 0.6878], ["C", "2i", 0.422, 0.623, 0.5612], ["C", "2i", 0.4207, 0.4781, 0.6036], ["C", "2i", 0.4696, 0.6072, 0.903], ["C", "2i", 0.4955, 0.8027, 0.4118], ["C", "2i", 0.5003, 0.6472, 0.4569], ["O", "2i", 0.0397, 0.6861, 0.7437], ["O", "2i", 0.0428, 0.8833, 0.6238], ["O", "2i", 0.0743, 0.8771, 0.7974], ["N", "2i", 0.0526, 0.8153, 0.7224], ["N", "2i", 0.0776, 0.6538, 0.3872], ["N", "2i", 0.1282, 0.5136, 0.3552], ["N", "2i", 0.3411, 0.0844, 0.4057], ["N", "2i", 0.4765, 0.1051, 0.3438], ["H", "2i", 0.0351, 0.2782, 0.0636], ["H", "2i", 0.0667, 0.877, 0.3515], ["H", "2i", 0.2473, 0.8329, 0.1747], ["H", "2i", 0.2342, 0.9351, 0.4902], ["H", "2i", 0.2526, 0.7699, 0.992], ["H", "2i", 0.2582, 0.3679, 0.2419], ["H", "2i", 0.2522, 0.2722, 0.6859], ["H", "2i", 0.2786, -0.0046, 0.7375], ["H", "2i", 0.3667, 0.7175, 0.61], ["H", "2i", 0.3616, 0.4619, 0.6853], ["H", "2i", 0.4438, 0.69, 0.8269], ["Cl", "2i", 0.1358, 0.0949, 0.9398], ["Cl", "2i", 0.189, 0.3821, 0.9212], ["Cl", "2i", 0.3423, 0.1259, 0.1047]], "relaxed_in": "r²SCAN+rVV10", "starting_structure": "a measured one from the Crystallography Open Database"}, "ground_state": {"method": "r²SCAN+rVV10", "program": "our DFT code", "energy_above_hull_meV_per_atom": 462, "magnetic_order": "none"}, "run_times": {"this_property": ["Our DFT code, r²SCAN+rVV10 single point with Bader charges (76 atoms, 60 k-points): 72 s on 16 vCPUs (AMD EPYC)."]}}